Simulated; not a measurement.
{"series": "W on Si's site in different crystals, at a charge of −1, as a scatterer of heat", "what_changes": "the host, in order of its own conductivity", "about": "These values are gathered from the members' own records, and the series may have further members that aren't given here. A pair of members is compared in the methods that have both. The methods disagree on it if two put it in opposite orders, each by more than any stated margin, and it's otherwise too close to tell if one is within that margin. Signs are counted likewise. A percentage is null where the mean size is within the margin. Agreement between methods doesn't show that they're right.", "quantities": [{"quantity": "the thermal resistivity that 1e20 defects per cm³ add at 300 K, in m K/kW", "methods_and_checks": ["Each value is from VASP's force constants in that method, our T-matrix for one defect, and phono3py's Boltzmann equation, with our own sum over the three lowest branches. HSE06 and PBEsol take part of their force constants from r²SCAN, so the three aren't independent. Scattering by free carriers is left out, and for dopants that give them the measured added resistivity is typically four times r²SCAN's. For other impurities r²SCAN's is typically off by a factor of 1.6, either way. Both missed our pass mark of 1.5. Defects nearly always lower the conductivity, so the tally of signs says little here."], "members": [{"member": "ordered SiGe", "note": "It's rough in r²SCAN and HSE06, for a reason that its own record gives.", "r²SCAN": 20.2, "HSE06": 18.9}, {"member": "Si", "note": "It's rough in HSE06, for a reason that its own record gives.", "r²SCAN": 13.5, "HSE06": 13.0}], "agreement": {"HSE06 against r²SCAN": {"on_each_member's_sign": {"agree": 2, "disagree": 0}, "on_each_pair's_order": {"agree": 1, "disagree": 0}, "mean_difference": -0.9, "mean_absolute_difference_as_percent_of_the_mean_size": 5.3, "mean_absolute_difference_in_changes_between_members_as_percent_of_their_mean_size": 11.9}}}, {"quantity": "the fall in the conductivity, as a mean over directions, at 300 K with 1e20 defects per cm³, in per cent", "methods_and_checks": ["Each value is from VASP's force constants in that method, our T-matrix for one defect, and phono3py's Boltzmann equation, with our own sum over the three lowest branches. HSE06 and PBEsol take part of their force constants from r²SCAN, so the three aren't independent. Scattering by free carriers is left out, and for dopants that give them the measured added resistivity is typically four times r²SCAN's. For other impurities r²SCAN's is typically off by a factor of 1.6, either way. Both missed our pass mark of 1.5. Defects nearly always lower the conductivity, so the tally of signs says little here."], "members": [{"member": "ordered SiGe", "note": "It's rough in r²SCAN and HSE06, for a reason that its own record gives.", "r²SCAN": 72.1, "HSE06": 71.6}, {"member": "Si", "note": "It's rough in HSE06, for a reason that its own record gives.", "r²SCAN": 68.2, "HSE06": 68.6}], "agreement": {"margin": 1.0, "HSE06 against r²SCAN": {"on_each_member's_sign": {"agree": 2, "disagree": 0}, "on_each_pair's_order": {"agree": 1, "disagree": 0}, "mean_difference": -0.05, "mean_absolute_difference_as_percent_of_the_mean_size": 0.6, "mean_absolute_difference_in_changes_between_members_as_percent_of_their_mean_size": 23.1}}}, {"quantity": "the guest's mean stiffness against being moved alone, as a change in per cent from that of the atom that it replaces", "methods_and_checks": ["Each value is from VASP's force constants in that method, our T-matrix for one defect, and phono3py's Boltzmann equation, with our own sum over the three lowest branches. HSE06 and PBEsol take part of their force constants from r²SCAN, so the three aren't independent. Scattering by free carriers is left out, and for dopants that give them the measured added resistivity is typically four times r²SCAN's. For other impurities r²SCAN's is typically off by a factor of 1.6, either way. Both missed our pass mark of 1.5."], "members": [{"member": "ordered SiGe", "note": "It's rough in r²SCAN and HSE06, for a reason that its own record gives.", "r²SCAN": 39.0, "HSE06": 42.0}, {"member": "Si", "note": "It's rough in HSE06, for a reason that its own record gives.", "r²SCAN": 33.0, "HSE06": 34.0}], "agreement": {"margin": 2.0, "HSE06 against r²SCAN": {"on_each_member's_sign": {"agree": 2, "disagree": 0}, "on_each_pair's_order": {"agree": 1, "disagree": 0}, "mean_difference": 2.0, "mean_absolute_difference_as_percent_of_the_mean_size": 5.6, "mean_absolute_difference_in_changes_between_members_as_percent_of_their_mean_size": 33.3}}}]}